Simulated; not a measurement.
{"material": "amorphous Ga₀.₅Si₀.₅O₁.₀₇N₀.₄₆ on 4H-SiC", "family": "amorphous insulators on GaN and silicon carbide", "design": {"channel": "4H-SiC", "host": "Si", "guest": "Ga", "share": 0.5, "nitrogen": 0.3}, "what": "one periodic stack of amorphous Ga₀.₅Si₀.₅O₁.₀₇N₀.₄₆ and 4H-SiC(0001), with two interfaces", "formula": "Ga24C120H24N26O57Si144", "method": "Quenched from the melt with the learned potential PET-MAD, and partly relaxed in r²SCAN with the channel's inner planes held. The barriers use this stack's line-up, HSE06 edges for the channel, and dielectric-dependent PBE0 edges for the vibrating glass. The channel is two mirrored halves, whose backs are capped with hydrogen and face each other across a gap.", "check_against_measurements": {"summary": "Barriers for holes were compared with 18 photoemission values from three groups, mostly of simple oxides on GaN. A change of insulator within one group's values was 0.63 eV off, against 1.03 eV for predicting no change, but among the metal oxides alone it was hardly better than predicting no change. Barriers for electrons failed the same check (1.6 eV off, no better than no change), and oxynitrides, the interface's own dipole and the other properties are unchecked.", "properties": {"barrier for holes": {"bar": "missed, with an error in a change of 0.63 eV, where 0.5 was allowed and predicting no change gives 1.03", "least_change_taken_as_resolved": "0.65 eV"}}, "failed": {"barrier for electrons": "an error in a change of 1.63 eV, against a bar of 0.50 and 1.60 for predicting no change"}}, "known_limit": "Against 12 measured cases on GaN and SiC, ten of this method's conduction edges were within about 0.8 eV, as often high as low. MgO's was about 3 eV too low, and that of an oxide of Al and Ti 1.5 eV too high. So a change in the barrier for electrons between insulators was no better than predicting none.", "caveats": ["By our own rule, a cell is partly crystallised if its cations' strongest Bragg peak is over half a perfect crystal's. Glassy ones have 0.15 to 0.4 of it, and some lie between.", "The hybrid's gaps of these glasses can miss those of real films by about 2 eV either way. Silica's is 9.9 eV against a measured 8.9 (Afanas'ev and Stesmans, 2000), and MgO's barriers on GaN are 2.3 eV for holes and 0.1 for electrons, against a measured 1.2 and 2.8 (Supardan and colleagues, 2019)."], "against_photoemission": "This very pair wasn't compared. In the check's SiO₂ on 4H-SiC, the insulator's conduction edge over the channel's valence edge is 0.13 eV above one group's measured value, and the barrier for holes is 0.88 eV above one group's measured value. Nitrogen moves the valence edge, and this design may miss by another amount.", "quench_ps": 14.4, "partly_crystallised": false, "strongest_bragg_peak_of_the_cations": 0.224, "barriers_ev": {"electrons": 2.109, "holes": 0.042}, "r2scan_gap_at_one_k_point_ev": 1.007, "largest_force_left_ev_angstrom": 0.062, "structure_from_learned_potential": {"lattice_angstrom": [[9.228, 5.328, 0.0], [-9.228, 5.328, 0.0], [0.0, 0.0, 46.953]], "sites_fractional": [["Si", 0.0001, 0.5041, 0.5824], ["Si", 0.1643, 0.835, 0.5818], ["Si", 0.9992, 0.0003, 0.5865], ["Si", 0.1663, 0.3343, 0.5871], ["Si", 0.3282, 0.6682, 0.5828], ["Si", 0.3308, 0.1687, 0.5824], ["Si", 0.4975, 0.5037, 0.582], ["Si", 0.6631, 0.8334, 0.5813], ["Si", 0.4934, 0.0013, 0.5842], ["Si", 0.6621, 0.3402, 0.5836], ["Si", 0.8297, 0.6669, 0.5834], ["Si", 0.8289, 0.1714, 0.5846], ["C", 0.1648, 0.6691, 0.5688], ["C", 0.3307, 0.0013, 0.5691], ["C", 0.1621, 0.1673, 0.5714], ["C", 0.3303, 0.5015, 0.5708], ["C", 0.497, 0.836, 0.5703], ["C", 0.4969, 0.3372, 0.5696], ["C", 0.6654, 0.668, 0.5691], ["C", 0.8331, 0.0037, 0.5719], ["C", 0.6619, 0.1701, 0.5718], ["C", 0.8318, 0.5019, 0.5702], ["C", 0.996, 0.8344, 0.5713], ["C", 0.9989, 0.3348, 0.5719], ["Si", 0.1666, 0.6671, 0.5292], ["Si", 0.333, 0.0, 0.5294], ["Si", 0.1651, 0.1666, 0.5307], ["Si", 0.3323, 0.4996, 0.5302], ["Si", 0.4991, 0.8339, 0.5298], ["Si", 0.4994, 0.334, 0.5296], ["Si", 0.6665, 0.6666, 0.5292], ["Si", 0.8344, 0.0013, 0.5304], ["Si", 0.6657, 0.1673, 0.5304], ["Si", 0.8331, 0.5003, 0.5298], ["Si", 0.9992, 0.8339, 0.5302], ["Si", 0.0002, 0.3332, 0.5307], ["C", 0.1667, 0.5, 0.5167], ["C", 0.3333, 0.8333, 0.5167], ["C", 0.1667, 1.0, 0.5167], ["C", 0.3333, 0.3333, 0.5167], ["C", 0.5, 0.6667, 0.5167], ["C", 0.5, 0.1667, 0.5167], ["C", 0.6667, 0.5, 0.5167], ["C", 0.8333, 0.8333, 0.5167], ["C", 0.6667, 1.0, 0.5167], ["C", 0.8333, 0.3333, 0.5167], ["C", 0.0, 0.6667, 0.5167], ["C", 0.0, 0.1667, 0.5167], ["Si", 0.1667, 0.5, 0.4764], ["Si", 0.3333, 0.8333, 0.4764], ["Si", 0.1667, 1.0, 0.4764], ["Si", 0.3333, 0.3333, 0.4764], ["Si", 0.5, 0.6667, 0.4764], ["Si", 0.5, 0.1667, 0.4764], ["Si", 0.6667, 0.5, 0.4764], ["Si", 0.8333, 0.8333, 0.4764], ["Si", 0.6667, 1.0, 0.4764], ["Si", 0.8333, 0.3333, 0.4764], ["Si", 0.0, 0.6667, 0.4764], ["Si", 0.0, 0.1667, 0.4764], ["C", 0.1667, 0.6667, 0.463], ["C", 0.3333, 0.0, 0.463], ["C", 0.1667, 0.1667, 0.463], ["C", 0.3333, 0.5, 0.463], ["C", 0.5, 0.8333, 0.463], ["C", 0.5, 0.3333, 0.463], ["C", 0.6667, 0.6667, 0.463], ["C", 0.8333, 0.0, 0.463], ["C", 0.6667, 0.1667, 0.463], ["C", 0.8333, 0.5, 0.463], ["C", 0.0, 0.8333, 0.463], ["C", 0.0, 0.3333, 0.463], ["Si", 0.1667, 0.6667, 0.4228], ["Si", 0.3333, 0.0, 0.4228], ["Si", 0.1667, 0.1667, 0.4228], ["Si", 0.3333, 0.5, 0.4228], ["Si", 0.5, 0.8333, 0.4228], ["Si", 0.5, 0.3333, 0.4228], ["Si", 0.6667, 0.6667, 0.4228], ["Si", 0.8333, 0.0, 0.4228], ["Si", 0.6667, 0.1667, 0.4228], ["Si", 0.8333, 0.5, 0.4228], ["Si", 0.0, 0.8333, 0.4228], ["Si", 0.0, 0.3333, 0.4228], ["C", 1.0, 0.5, 0.4095], ["C", 0.1667, 0.8333, 0.4095], ["C", 0.0, 0.0, 0.4095], ["C", 0.1667, 0.3333, 0.4095], ["C", 0.3333, 0.6667, 0.4095], ["C", 0.3333, 0.1667, 0.4095], ["C", 0.5, 0.5, 0.4095], ["C", 0.6667, 0.8333, 0.4095], ["C", 0.5, 1.0, 0.4095], ["C", 0.6667, 0.3333, 0.4095], ["C", 0.8333, 0.6667, 0.4095], ["C", 0.8333, 0.1667, 0.4095], ["Si", 1.0, 0.5, 0.3692], ["Si", 0.1667, 0.8333, 0.3692], ["Si", 0.0, 0.0, 0.3692], ["Si", 0.1667, 0.3333, 0.3692], ["Si", 0.3333, 0.6667, 0.3692], ["Si", 0.3333, 0.1667, 0.3692], ["Si", 0.5, 0.5, 0.3692], ["Si", 0.6667, 0.8333, 0.3692], ["Si", 0.5, 1.0, 0.3692], ["Si", 0.6667, 0.3333, 0.3692], ["Si", 0.8333, 0.6667, 0.3692], ["Si", 0.8333, 0.1667, 0.3692], ["C", 0.1667, 0.6667, 0.3557], ["C", 0.3333, 0.0, 0.3557], ["C", 0.1667, 0.1667, 0.3557], ["C", 0.3333, 0.5, 0.3557], ["C", 0.5, 0.8333, 0.3557], ["C", 0.5, 0.3333, 0.3557], ["C", 0.6667, 0.6667, 0.3557], ["C", 0.8333, 0.0, 0.3557], ["C", 0.6667, 0.1667, 0.3557], ["C", 0.8333, 0.5, 0.3557], ["C", 0.0, 0.8333, 0.3557], ["C", 0.0, 0.3333, 0.3557], ["H", 0.1667, 0.6667, 0.3329], ["H", 0.3333, 0.0, 0.3329], ["H", 0.1667, 0.1667, 0.3329], ["H", 0.3333, 0.5, 0.3329], ["H", 0.5, 0.8333, 0.3329], ["H", 0.5, 0.3333, 0.3329], ["H", 0.6667, 0.6667, 0.3329], ["H", 0.8333, 0.0, 0.3329], ["H", 0.6667, 0.1667, 0.3329], ["H", 0.8333, 0.5, 0.3329], ["H", 0.0, 0.8333, 0.3329], ["H", 0.0, 0.3333, 0.3329], ["Si", 0.005, 0.5036, 0.0007], ["Si", 0.1669, 0.8343, 0.0003], ["Si", 0.0005, 0.005, 0.0002], ["Si", 0.168, 0.3338, 0.9983], ["Si", 0.3312, 0.6702, 0.9997], ["Si", 0.3387, 0.1715, 0.9996], ["Si", 0.508, 0.5134, 0.9983], ["Si", 0.6704, 0.842, 0.0023], ["Si", 0.5021, 0.0066, 0.0003], ["Si", 0.6653, 0.3341, 0.0024], ["Si", 0.8338, 0.6758, 0.0025], ["Si", 0.8378, 0.1765, 0.9983], ["C", 0.167, 0.6693, 0.0144], ["C", 0.3336, 0.0029, 0.0131], ["C", 0.1713, 0.1705, 0.0125], ["C", 0.3361, 0.5037, 0.0111], ["C", 0.4992, 0.8376, 0.0126], ["C", 0.5018, 0.3414, 0.0128], ["C", 0.6683, 0.673, 0.015], ["C", 0.836, 0.0093, 0.0136], ["C", 0.6692, 0.1704, 0.0139], ["C", 0.8348, 0.5042, 0.0123], ["C", 0.0021, 0.838, 0.0135], ["C", 0.0045, 0.338, 0.0131], ["Si", 0.1668, 0.6668, 0.0541], ["Si", 0.333, 0.0004, 0.0536], ["Si", 0.1677, 0.1675, 0.0533], ["Si", 0.3337, 0.5003, 0.0528], ["Si", 0.4994, 0.8341, 0.0536], ["Si", 0.4997, 0.3349, 0.0536], ["Si", 0.6665, 0.6673, 0.0545], ["Si", 0.834, 0.0023, 0.0537], ["Si", 0.6673, 0.1669, 0.054], ["Si", 0.8338, 0.5005, 0.0539], ["Si", 0.0005, 0.8344, 0.0539], ["Si", 0.001, 0.3339, 0.0534], ["C", 0.1667, 0.5, 0.0669], ["C", 0.3333, 0.8333, 0.0669], ["C", 0.1667, 1.0, 0.0669], ["C", 0.3333, 0.3333, 0.0669], ["C", 0.5, 0.6667, 0.0669], ["C", 0.5, 0.1667, 0.0669], ["C", 0.6667, 0.5, 0.0669], ["C", 0.8333, 0.8333, 0.0669], ["C", 0.6667, 1.0, 0.0669], ["C", 0.8333, 0.3333, 0.0669], ["C", 0.0, 0.6667, 0.0669], ["C", 0.0, 0.1667, 0.0669], ["Si", 0.1667, 0.5, 0.1072], ["Si", 0.3333, 0.8333, 0.1072], ["Si", 0.1667, 1.0, 0.1072], ["Si", 0.3333, 0.3333, 0.1072], ["Si", 0.5, 0.6667, 0.1072], ["Si", 0.5, 0.1667, 0.1072], ["Si", 0.6667, 0.5, 0.1072], ["Si", 0.8333, 0.8333, 0.1072], ["Si", 0.6667, 1.0, 0.1072], ["Si", 0.8333, 0.3333, 0.1072], ["Si", 0.0, 0.6667, 0.1072], ["Si", 0.0, 0.1667, 0.1072], ["C", 0.1667, 0.6667, 0.1207], ["C", 0.3333, 0.0, 0.1207], ["C", 0.1667, 0.1667, 0.1207], ["C", 0.3333, 0.5, 0.1207], ["C", 0.5, 0.8333, 0.1207], ["C", 0.5, 0.3333, 0.1207], ["C", 0.6667, 0.6667, 0.1207], ["C", 0.8333, 0.0, 0.1207], ["C", 0.6667, 0.1667, 0.1207], ["C", 0.8333, 0.5, 0.1207], ["C", 0.0, 0.8333, 0.1207], ["C", 0.0, 0.3333, 0.1207], ["Si", 0.1667, 0.6667, 0.1609], ["Si", 0.3333, 0.0, 0.1609], ["Si", 0.1667, 0.1667, 0.1609], ["Si", 0.3333, 0.5, 0.1609], ["Si", 0.5, 0.8333, 0.1609], ["Si", 0.5, 0.3333, 0.1609], ["Si", 0.6667, 0.6667, 0.1609], ["Si", 0.8333, 0.0, 0.1609], ["Si", 0.6667, 0.1667, 0.1609], ["Si", 0.8333, 0.5, 0.1609], ["Si", 0.0, 0.8333, 0.1609], ["Si", 0.0, 0.3333, 0.1609], ["C", 1.0, 0.5, 0.1742], ["C", 0.1667, 0.8333, 0.1742], ["C", 0.0, 0.0, 0.1742], ["C", 0.1667, 0.3333, 0.1742], ["C", 0.3333, 0.6667, 0.1742], ["C", 0.3333, 0.1667, 0.1742], ["C", 0.5, 0.5, 0.1742], ["C", 0.6667, 0.8333, 0.1742], ["C", 0.5, 1.0, 0.1742], ["C", 0.6667, 0.3333, 0.1742], ["C", 0.8333, 0.6667, 0.1742], ["C", 0.8333, 0.1667, 0.1742], ["Si", 1.0, 0.5, 0.2145], ["Si", 0.1667, 0.8333, 0.2145], ["Si", 0.0, 0.0, 0.2145], ["Si", 0.1667, 0.3333, 0.2145], ["Si", 0.3333, 0.6667, 0.2145], ["Si", 0.3333, 0.1667, 0.2145], ["Si", 0.5, 0.5, 0.2145], ["Si", 0.6667, 0.8333, 0.2145], ["Si", 0.5, 1.0, 0.2145], ["Si", 0.6667, 0.3333, 0.2145], ["Si", 0.8333, 0.6667, 0.2145], ["Si", 0.8333, 0.1667, 0.2145], ["C", 0.1667, 0.6667, 0.2279], ["C", 0.3333, 0.0, 0.2279], ["C", 0.1667, 0.1667, 0.2279], ["C", 0.3333, 0.5, 0.2279], ["C", 0.5, 0.8333, 0.2279], ["C", 0.5, 0.3333, 0.2279], ["C", 0.6667, 0.6667, 0.2279], ["C", 0.8333, 0.0, 0.2279], ["C", 0.6667, 0.1667, 0.2279], ["C", 0.8333, 0.5, 0.2279], ["C", 0.0, 0.8333, 0.2279], ["C", 0.0, 0.3333, 0.2279], ["H", 0.1667, 0.6667, 0.2507], ["H", 0.3333, 0.0, 0.2507], ["H", 0.1667, 0.1667, 0.2507], ["H", 0.3333, 0.5, 0.2507], ["H", 0.5, 0.8333, 0.2507], ["H", 0.5, 0.3333, 0.2507], ["H", 0.6667, 0.6667, 0.2507], ["H", 0.8333, 0.0, 0.2507], ["H", 0.6667, 0.1667, 0.2507], ["H", 0.8333, 0.5, 0.2507], ["H", 0.0, 0.8333, 0.2507], ["H", 0.0, 0.3333, 0.2507], ["O", 0.2402, 0.0357, 0.7214], ["N", 0.813, 0.5325, 0.7768], ["Ga", 0.0941, 0.1436, 0.9408], ["Si", 0.0059, 0.2435, 0.8128], ["N", 0.2813, 0.8184, 0.7058], ["O", 0.5356, 0.7147, 0.6713], ["Ga", 0.8468, 0.5255, 0.7326], ["N", 0.9243, 0.2972, 0.786], ["N", 0.6221, 0.8756, 0.7942], ["O", 0.5094, 0.0351, 0.9657], ["O", 0.8441, 0.1995, 0.9641], ["O", 0.9525, 0.2748, 0.666], ["Ga", 0.9186, 0.227, 0.748], ["Si", 0.2558, 0.3954, 0.7054], ["O", 0.9606, 0.2628, 0.8454], ["N", 0.189, 0.3448, 0.8058], ["O", 0.5601, 0.8679, 0.7152], ["N", 0.1424, 0.6636, 0.8519], ["Si", 0.8842, 0.8176, 0.7116], ["N", 0.3865, 0.9575, 0.814], ["Si", 0.1726, 0.6788, 0.9495], ["Si", 0.7899, 0.1876, 0.656], ["O", 0.4608, 0.1254, 0.8612], ["O", 0.6307, 0.1954, 0.809], ["Si", 0.0957, 0.0138, 0.885], ["O", 0.8157, 0.6725, 0.9661], ["Ga", 0.9004, 0.2078, 0.8823], ["N", 0.0131, 0.8223, 0.6883], ["O", 0.4644, 0.4781, 0.8494], ["O", 0.9952, 0.0001, 0.9662], ["Si", 0.6435, 0.8681, 0.6868], ["O", 0.5234, 0.0841, 0.7027], ["Ga", 0.9348, 0.9418, 0.8367], ["Si", 0.827, 0.4715, 0.8906], ["O", 0.3711, 0.1798, 0.9643], ["O", 0.419, 0.6856, 0.8336], ["O", 0.6553, 0.824, 0.6165], ["N", 0.1806, 0.33, 0.623], ["O", 0.2053, 0.1527, 0.7659], ["Ga", 0.3008, 0.346, 0.8784], ["O", 0.1186, 0.6567, 0.664], ["O", 0.7068, 0.2649, 0.6689], ["Si", 0.0427, 0.7427, 0.8569], ["O", 0.306, 0.6687, 0.965], ["N", 0.9118, 0.924, 0.8758], ["O", 0.8125, 0.1615, 0.6198], ["O", 0.418, 0.4481, 0.7158], ["Ga", 0.7942, 0.3595, 0.7924], ["Si", 0.7951, 0.9406, 0.7836], ["N", 0.3324, 0.1542, 0.6182], ["N", 0.008, 0.5151, 0.9621], ["O", 0.9758, 0.9399, 0.7352], ["O", 0.6584, 0.3707, 0.6181], ["O", 0.8084, 0.2326, 0.7197], ["O", 0.8979, 0.6209, 0.8728], ["N", 0.4522, 0.9745, 0.7554], ["O", 0.0255, 0.2266, 0.9148], ["N", 0.1727, 0.8327, 0.6196], ["Ga", 0.4821, 0.6827, 0.6358], ["O", 0.1656, 0.1635, 0.8661], ["O", 0.022, 0.5298, 0.6171], ["N", 0.9895, 0.9878, 0.625], ["O", 0.2118, 0.2764, 0.6785], ["Si", 0.6624, 0.5111, 0.6331], ["N", 0.4676, 0.5192, 0.7807], ["O", 0.6438, 0.5165, 0.6658], ["O", 0.7456, 0.0257, 0.8928], ["Si", 0.453, 0.9345, 0.7211], ["Si", 0.7457, 0.8728, 0.8908], ["Si", 0.1638, 0.6707, 0.6314], ["Si", 0.511, 0.1736, 0.9507], ["O", 0.543, 0.5517, 0.9631], ["O", 0.2858, 0.6987, 0.7894], ["Ga", 0.9758, 0.337, 0.9382], ["O", 0.8003, 0.7839, 0.7832], ["Si", 0.1629, 0.6362, 0.6974], ["O", 0.1541, 0.3169, 0.9634], ["O", 0.1493, 0.0474, 0.9173], ["N", 0.9259, 0.0503, 0.8083], ["N", 0.7582, 0.6533, 0.7272], ["O", 0.1454, 0.3346, 0.7342], ["N", 0.6664, 0.3735, 0.7199], ["O", 0.5373, 0.1714, 0.9176], ["N", 0.2237, 0.5192, 0.6888], ["O", 0.5202, 0.5247, 0.6183], ["O", 0.1625, 0.8114, 0.9655], ["Ga", 0.2854, 0.867, 0.7762], ["O", 0.4315, 0.3152, 0.8971], ["Ga", 0.1485, 0.5586, 0.8846], ["Si", 0.1365, 0.0037, 0.7493], ["N", 0.3164, 0.6687, 0.6198], ["Ga", 0.0441, 0.8743, 0.6493], ["Ga", 0.9488, 0.7337, 0.7882], ["O", 0.7928, 0.8668, 0.692], ["Ga", 0.5608, 0.0075, 0.7883], ["N", 0.3046, 0.523, 0.8836], ["Ga", 0.6644, 0.5957, 0.766], ["Ga", 0.3802, 0.3889, 0.8151], ["Ga", 0.8155, 0.9752, 0.6368], ["Ga", 0.83, 0.5087, 0.9522], ["O", 0.7275, 0.7714, 0.9197], ["O", 0.6056, 0.7504, 0.8731], ["N", 0.9421, 0.4019, 0.8987], ["N", 0.2533, 0.0084, 0.6637], ["Si", 0.3288, 0.0062, 0.6324], ["O", 0.1405, 0.8989, 0.8723], ["O", 0.8089, 0.6522, 0.619], ["Si", 0.6838, 0.7053, 0.9509], ["N", 0.7078, 0.0087, 0.6636], ["Si", 0.4519, 0.618, 0.8616], ["Si", 0.6748, 0.2381, 0.7042], ["Si", 0.4638, 0.1319, 0.8263], ["Ga", 0.6006, 0.4912, 0.7043], ["Ga", 0.2211, 0.1969, 0.6431], ["O", 0.4119, 0.2382, 0.8151], ["O", 0.1734, 0.6802, 0.9163], ["Ga", 0.2453, 0.3396, 0.7677], ["O", 0.6579, 0.3274, 0.966], ["N", 0.114, 0.8587, 0.7692], ["Si", 0.2008, 0.9206, 0.6959], ["O", 0.7633, 0.509, 0.9186], ["O", 0.8225, 0.0337, 0.7551], ["O", 0.0252, 0.5702, 0.7189], ["O", 0.6758, 0.833, 0.9679], ["O", 0.6855, 0.3478, 0.8744], ["Ga", 0.2993, 0.7657, 0.8287], ["Si", 0.5227, 0.2418, 0.887], ["Ga", 0.1354, 0.3937, 0.6567], ["O", 0.4697, 0.9991, 0.6195], ["O", 0.9784, 0.7891, 0.828], ["Ga", 0.4584, 0.6897, 0.7923]]}, "structure_after_r2scan": {"lattice_angstrom": [[9.228, 5.328, 0.0], [-9.228, 5.328, 0.0], [0.0, 0.0, 46.953]], "sites_fractional": [["Si", 0.9999, 0.5, 0.5823], ["Si", 0.1648, 0.8295, 0.5821], ["Si", 0.9999, 0.9966, 0.5871], ["Si", 0.1654, 0.3313, 0.5868], ["Si", 0.3302, 0.6647, 0.5827], ["Si", 0.3305, 0.1631, 0.583], ["Si", 0.4979, 0.4987, 0.582], ["Si", 0.6647, 0.8296, 0.5824], ["Si", 0.4953, 0.9984, 0.5838], ["Si", 0.6628, 0.3348, 0.5833], ["Si", 0.8283, 0.6614, 0.5835], ["Si", 0.8271, 0.1673, 0.5854], ["C", 0.1656, 0.6653, 0.5686], ["C", 0.3307, 0.9969, 0.5691], ["C", 0.1627, 0.1639, 0.5715], ["C", 0.3312, 0.4981, 0.5705], ["C", 0.4993, 0.8333, 0.5704], ["C", 0.4965, 0.3321, 0.5697], ["C", 0.6654, 0.6645, 0.5691], ["C", 0.8336, 0.0004, 0.5725], ["C", 0.6622, 0.1664, 0.571], ["C", 0.8321, 0.4983, 0.5699], ["C", 0.9962, 0.8305, 0.5716], ["C", 0.9976, 0.3308, 0.5716], ["Si", 0.1669, 0.6666, 0.5293], ["Si", 0.333, 0.9994, 0.5296], ["Si", 0.1651, 0.1659, 0.5309], ["Si", 0.3326, 0.4991, 0.5302], ["Si", 0.4997, 0.8335, 0.5301], ["Si", 0.4991, 0.333, 0.5298], ["Si", 0.6665, 0.6661, 0.5295], ["Si", 0.8344, 0.0007, 0.531], ["Si", 0.6658, 0.1668, 0.5304], ["Si", 0.8331, 0.4996, 0.5299], ["Si", 0.9992, 0.8332, 0.5305], ["Si", 0.9996, 0.3324, 0.5308], ["C", 0.1667, 0.5, 0.5167], ["C", 0.3333, 0.8333, 0.5167], ["C", 0.1667, 1.0, 0.5167], ["C", 0.3333, 0.3333, 0.5167], ["C", 0.5, 0.6667, 0.5167], ["C", 0.5, 0.1667, 0.5167], ["C", 0.6667, 0.5, 0.5167], ["C", 0.8333, 0.8333, 0.5167], ["C", 0.6667, 1.0, 0.5167], ["C", 0.8333, 0.3333, 0.5167], ["C", 0.0, 0.6667, 0.5167], ["C", 0.0, 0.1667, 0.5167], ["Si", 0.1667, 0.5, 0.4764], ["Si", 0.3333, 0.8333, 0.4764], ["Si", 0.1667, 1.0, 0.4764], ["Si", 0.3333, 0.3333, 0.4764], ["Si", 0.5, 0.6667, 0.4764], ["Si", 0.5, 0.1667, 0.4764], ["Si", 0.6667, 0.5, 0.4764], ["Si", 0.8333, 0.8333, 0.4764], ["Si", 0.6667, 1.0, 0.4764], ["Si", 0.8333, 0.3333, 0.4764], ["Si", 0.0, 0.6667, 0.4764], ["Si", 0.0, 0.1667, 0.4764], ["C", 0.1667, 0.6667, 0.463], ["C", 0.3333, 0.0, 0.463], ["C", 0.1667, 0.1667, 0.463], ["C", 0.3333, 0.5, 0.463], ["C", 0.5, 0.8333, 0.463], ["C", 0.5, 0.3333, 0.463], ["C", 0.6667, 0.6667, 0.463], ["C", 0.8333, 0.0, 0.463], ["C", 0.6667, 0.1667, 0.463], ["C", 0.8333, 0.5, 0.463], ["C", 0.0, 0.8333, 0.463], ["C", 0.0, 0.3333, 0.463], ["Si", 0.1667, 0.6667, 0.4228], ["Si", 0.3333, 0.0, 0.4228], ["Si", 0.1667, 0.1667, 0.4228], ["Si", 0.3333, 0.5, 0.4228], ["Si", 0.5, 0.8333, 0.4228], ["Si", 0.5, 0.3333, 0.4228], ["Si", 0.6667, 0.6667, 0.4228], ["Si", 0.8333, 0.0, 0.4228], ["Si", 0.6667, 0.1667, 0.4228], ["Si", 0.8333, 0.5, 0.4228], ["Si", 0.0, 0.8333, 0.4228], ["Si", 0.0, 0.3333, 0.4228], ["C", 1.0, 0.5, 0.4095], ["C", 0.1667, 0.8333, 0.4095], ["C", 0.0, 0.0, 0.4095], ["C", 0.1667, 0.3333, 0.4095], ["C", 0.3333, 0.6667, 0.4095], ["C", 0.3333, 0.1667, 0.4095], ["C", 0.5, 0.5, 0.4095], ["C", 0.6667, 0.8333, 0.4095], ["C", 0.5, 1.0, 0.4095], ["C", 0.6667, 0.3333, 0.4095], ["C", 0.8333, 0.6667, 0.4095], ["C", 0.8333, 0.1667, 0.4095], ["Si", 1.0, 0.5, 0.3692], ["Si", 0.1667, 0.8333, 0.3692], ["Si", 0.0, 0.0, 0.3692], ["Si", 0.1667, 0.3333, 0.3692], ["Si", 0.3333, 0.6667, 0.3692], ["Si", 0.3333, 0.1667, 0.3692], ["Si", 0.5, 0.5, 0.3692], ["Si", 0.6667, 0.8333, 0.3692], ["Si", 0.5, 1.0, 0.3692], ["Si", 0.6667, 0.3333, 0.3692], ["Si", 0.8333, 0.6667, 0.3692], ["Si", 0.8333, 0.1667, 0.3692], ["C", 0.1667, 0.6667, 0.3557], ["C", 0.3333, 0.0, 0.3557], ["C", 0.1667, 0.1667, 0.3557], ["C", 0.3333, 0.5, 0.3557], ["C", 0.5, 0.8333, 0.3557], ["C", 0.5, 0.3333, 0.3557], ["C", 0.6667, 0.6667, 0.3557], ["C", 0.8333, 0.0, 0.3557], ["C", 0.6667, 0.1667, 0.3557], ["C", 0.8333, 0.5, 0.3557], ["C", 0.0, 0.8333, 0.3557], ["C", 0.0, 0.3333, 0.3557], ["H", 0.1667, 0.6667, 0.3329], ["H", 0.3333, 0.0, 0.3329], ["H", 0.1667, 0.1667, 0.3329], ["H", 0.3333, 0.5, 0.3329], ["H", 0.5, 0.8333, 0.3329], ["H", 0.5, 0.3333, 0.3329], ["H", 0.6667, 0.6667, 0.3329], ["H", 0.8333, 0.0, 0.3329], ["H", 0.6667, 0.1667, 0.3329], ["H", 0.8333, 0.5, 0.3329], ["H", 0.0, 0.8333, 0.3329], ["H", 0.0, 0.3333, 0.3329], ["Si", 0.0051, 0.4998, 0.0005], ["Si", 0.1672, 0.8304, 0.9998], ["Si", 0.0005, 0.0007, 0.0], ["Si", 0.1669, 0.3293, 0.9979], ["Si", 0.3316, 0.6666, 0.9997], ["Si", 0.3393, 0.1674, 0.9992], ["Si", 0.5068, 0.5085, 0.9984], ["Si", 0.6704, 0.8375, 0.0018], ["Si", 0.5023, 0.0026, 0.0006], ["Si", 0.6648, 0.33, 0.0021], ["Si", 0.8332, 0.6708, 0.0021], ["Si", 0.8372, 0.1724, 0.9983], ["C", 0.1673, 0.6663, 0.0145], ["C", 0.3331, 0.9991, 0.0131], ["C", 0.1715, 0.1669, 0.0124], ["C", 0.3353, 0.4999, 0.0112], ["C", 0.5001, 0.8341, 0.0127], ["C", 0.5016, 0.3378, 0.0129], ["C", 0.6683, 0.6693, 0.0149], ["C", 0.8356, 0.0051, 0.0134], ["C", 0.6691, 0.1672, 0.0142], ["C", 0.8346, 0.5004, 0.0124], ["C", 0.0019, 0.8337, 0.0133], ["C", 0.0043, 0.3345, 0.0132], ["Si", 0.1667, 0.6663, 0.054], ["Si", 0.3326, 0.9995, 0.0534], ["Si", 0.1679, 0.1669, 0.053], ["Si", 0.3334, 0.4995, 0.0527], ["Si", 0.4996, 0.8335, 0.0534], ["Si", 0.4995, 0.3343, 0.0534], ["Si", 0.6666, 0.6668, 0.0543], ["Si", 0.8338, 0.0016, 0.0534], ["Si", 0.6674, 0.1663, 0.0539], ["Si", 0.8336, 0.4998, 0.0537], ["Si", 0.0005, 0.8336, 0.0536], ["Si", 0.0011, 0.3334, 0.0533], ["C", 0.1667, 0.5, 0.0669], ["C", 0.3333, 0.8333, 0.0669], ["C", 0.1667, 1.0, 0.0669], ["C", 0.3333, 0.3333, 0.0669], ["C", 0.5, 0.6667, 0.0669], ["C", 0.5, 0.1667, 0.0669], ["C", 0.6667, 0.5, 0.0669], ["C", 0.8333, 0.8333, 0.0669], ["C", 0.6667, 1.0, 0.0669], ["C", 0.8333, 0.3333, 0.0669], ["C", 0.0, 0.6667, 0.0669], ["C", 0.0, 0.1667, 0.0669], ["Si", 0.1667, 0.5, 0.1072], ["Si", 0.3333, 0.8333, 0.1072], ["Si", 0.1667, 1.0, 0.1072], ["Si", 0.3333, 0.3333, 0.1072], ["Si", 0.5, 0.6667, 0.1072], ["Si", 0.5, 0.1667, 0.1072], ["Si", 0.6667, 0.5, 0.1072], ["Si", 0.8333, 0.8333, 0.1072], ["Si", 0.6667, 1.0, 0.1072], ["Si", 0.8333, 0.3333, 0.1072], ["Si", 0.0, 0.6667, 0.1072], ["Si", 0.0, 0.1667, 0.1072], ["C", 0.1667, 0.6667, 0.1207], ["C", 0.3333, 0.0, 0.1207], ["C", 0.1667, 0.1667, 0.1207], ["C", 0.3333, 0.5, 0.1207], ["C", 0.5, 0.8333, 0.1207], ["C", 0.5, 0.3333, 0.1207], ["C", 0.6667, 0.6667, 0.1207], ["C", 0.8333, 0.0, 0.1207], ["C", 0.6667, 0.1667, 0.1207], ["C", 0.8333, 0.5, 0.1207], ["C", 0.0, 0.8333, 0.1207], ["C", 0.0, 0.3333, 0.1207], ["Si", 0.1667, 0.6667, 0.1609], ["Si", 0.3333, 0.0, 0.1609], ["Si", 0.1667, 0.1667, 0.1609], ["Si", 0.3333, 0.5, 0.1609], ["Si", 0.5, 0.8333, 0.1609], ["Si", 0.5, 0.3333, 0.1609], ["Si", 0.6667, 0.6667, 0.1609], ["Si", 0.8333, 0.0, 0.1609], ["Si", 0.6667, 0.1667, 0.1609], ["Si", 0.8333, 0.5, 0.1609], ["Si", 0.0, 0.8333, 0.1609], ["Si", 0.0, 0.3333, 0.1609], ["C", 1.0, 0.5, 0.1742], ["C", 0.1667, 0.8333, 0.1742], ["C", 0.0, 0.0, 0.1742], ["C", 0.1667, 0.3333, 0.1742], ["C", 0.3333, 0.6667, 0.1742], ["C", 0.3333, 0.1667, 0.1742], ["C", 0.5, 0.5, 0.1742], ["C", 0.6667, 0.8333, 0.1742], ["C", 0.5, 1.0, 0.1742], ["C", 0.6667, 0.3333, 0.1742], ["C", 0.8333, 0.6667, 0.1742], ["C", 0.8333, 0.1667, 0.1742], ["Si", 1.0, 0.5, 0.2145], ["Si", 0.1667, 0.8333, 0.2145], ["Si", 0.0, 0.0, 0.2145], ["Si", 0.1667, 0.3333, 0.2145], ["Si", 0.3333, 0.6667, 0.2145], ["Si", 0.3333, 0.1667, 0.2145], ["Si", 0.5, 0.5, 0.2145], ["Si", 0.6667, 0.8333, 0.2145], ["Si", 0.5, 1.0, 0.2145], ["Si", 0.6667, 0.3333, 0.2145], ["Si", 0.8333, 0.6667, 0.2145], ["Si", 0.8333, 0.1667, 0.2145], ["C", 0.1667, 0.6667, 0.2279], ["C", 0.3333, 0.0, 0.2279], ["C", 0.1667, 0.1667, 0.2279], ["C", 0.3333, 0.5, 0.2279], ["C", 0.5, 0.8333, 0.2279], ["C", 0.5, 0.3333, 0.2279], ["C", 0.6667, 0.6667, 0.2279], ["C", 0.8333, 0.0, 0.2279], ["C", 0.6667, 0.1667, 0.2279], ["C", 0.8333, 0.5, 0.2279], ["C", 0.0, 0.8333, 0.2279], ["C", 0.0, 0.3333, 0.2279], ["H", 0.1667, 0.6667, 0.2507], ["H", 0.3333, 0.0, 0.2507], ["H", 0.1667, 0.1667, 0.2507], ["H", 0.3333, 0.5, 0.2507], ["H", 0.5, 0.8333, 0.2507], ["H", 0.5, 0.3333, 0.2507], ["H", 0.6667, 0.6667, 0.2507], ["H", 0.8333, 0.0, 0.2507], ["H", 0.6667, 0.1667, 0.2507], ["H", 0.8333, 0.5, 0.2507], ["H", 0.0, 0.8333, 0.2507], ["H", 0.0, 0.3333, 0.2507], ["O", 0.2427, 0.0095, 0.7219], ["N", 0.8134, 0.5051, 0.7762], ["Ga", 0.0972, 0.1287, 0.9399], ["Si", 0.0079, 0.2163, 0.8126], ["N", 0.287, 0.7939, 0.7065], ["O", 0.5292, 0.6915, 0.6717], ["Ga", 0.847, 0.5014, 0.7326], ["N", 0.9262, 0.2702, 0.786], ["N", 0.6234, 0.8463, 0.7941], ["O", 0.5097, 0.0279, 0.9662], ["O", 0.8425, 0.195, 0.9643], ["O", 0.9494, 0.2289, 0.6653], ["Ga", 0.9229, 0.2001, 0.7481], ["Si", 0.2526, 0.3655, 0.7051], ["O", 0.9632, 0.2378, 0.8453], ["N", 0.1911, 0.3166, 0.8056], ["O", 0.5675, 0.8441, 0.7164], ["N", 0.1462, 0.6409, 0.852], ["Si", 0.885, 0.7919, 0.7101], ["N", 0.3886, 0.9312, 0.8143], ["Si", 0.1725, 0.6704, 0.9494], ["Si", 0.7862, 0.1627, 0.6552], ["O", 0.4662, 0.0994, 0.8617], ["O", 0.633, 0.169, 0.8094], ["Si", 0.0962, 0.9906, 0.885], ["O", 0.8124, 0.6613, 0.9658], ["Ga", 0.9043, 0.1876, 0.882], ["N", 0.0186, 0.8011, 0.6877], ["O", 0.4655, 0.4531, 0.8496], ["O", 0.9954, 0.9927, 0.9662], ["Si", 0.6406, 0.8446, 0.6868], ["O", 0.5305, 0.058, 0.7028], ["Ga", 0.9369, 0.9138, 0.8362], ["Si", 0.8305, 0.4511, 0.8903], ["O", 0.373, 0.1736, 0.9641], ["O", 0.4194, 0.6579, 0.8333], ["O", 0.659, 0.8114, 0.6174], ["N", 0.1767, 0.3257, 0.6225], ["O", 0.2011, 0.1217, 0.7661], ["Ga", 0.3041, 0.3236, 0.8781], ["O", 0.1258, 0.6356, 0.6642], ["O", 0.713, 0.2462, 0.6696], ["Si", 0.0474, 0.7206, 0.8567], ["O", 0.3068, 0.6635, 0.9652], ["N", 0.9131, 0.8992, 0.8755], ["O", 0.8026, 0.1629, 0.6195], ["O", 0.4153, 0.4178, 0.7152], ["Ga", 0.7955, 0.3319, 0.7921], ["Si", 0.7965, 0.9133, 0.7836], ["N", 0.3252, 0.1403, 0.6187], ["N", 0.0091, 0.5098, 0.9623], ["O", 0.9753, 0.9134, 0.7338], ["O", 0.658, 0.3607, 0.6177], ["O", 0.814, 0.2106, 0.72], ["O", 0.9018, 0.6003, 0.8727], ["N", 0.4566, 0.9516, 0.7559], ["O", 0.0251, 0.2078, 0.915], ["N", 0.1764, 0.823, 0.6196], ["Ga", 0.4808, 0.6694, 0.6359], ["O", 0.1663, 0.1414, 0.8666], ["O", 0.0223, 0.5253, 0.6168], ["N", 0.9991, 0.9829, 0.6264], ["O", 0.2085, 0.2512, 0.6775], ["Si", 0.6617, 0.4995, 0.6331], ["N", 0.4674, 0.49, 0.7803], ["O", 0.6453, 0.5011, 0.6658], ["O", 0.7489, 0.0059, 0.8923], ["Si", 0.4586, 0.9107, 0.722], ["Si", 0.7479, 0.8528, 0.8899], ["Si", 0.1671, 0.6606, 0.6315], ["Si", 0.5132, 0.1658, 0.9506], ["O", 0.5393, 0.543, 0.9634], ["O", 0.2869, 0.6724, 0.789], ["Ga", 0.9795, 0.3238, 0.938], ["O", 0.803, 0.7568, 0.783], ["Si", 0.1656, 0.6134, 0.698], ["O", 0.1503, 0.3077, 0.9631], ["O", 0.1468, 0.0237, 0.9176], ["N", 0.9281, 0.0234, 0.8082], ["N", 0.7568, 0.6298, 0.7261], ["O", 0.1437, 0.3025, 0.734], ["N", 0.667, 0.3485, 0.72], ["O", 0.5441, 0.1564, 0.918], ["N", 0.2198, 0.4916, 0.6896], ["O", 0.5192, 0.5133, 0.6183], ["O", 0.1638, 0.805, 0.9651], ["Ga", 0.2875, 0.843, 0.7761], ["O", 0.4336, 0.2908, 0.8968], ["Ga", 0.1542, 0.5398, 0.8847], ["Si", 0.134, 0.9742, 0.749], ["N", 0.3198, 0.6622, 0.6194], ["Ga", 0.0582, 0.8635, 0.6497], ["Ga", 0.95, 0.7054, 0.7879], ["O", 0.7954, 0.8413, 0.6881], ["Ga", 0.5637, 0.9802, 0.7891], ["N", 0.3081, 0.5008, 0.8841], ["Ga", 0.6654, 0.5694, 0.7658], ["Ga", 0.3819, 0.3623, 0.8151], ["Ga", 0.8214, 0.9398, 0.6426], ["Ga", 0.8331, 0.5007, 0.9513], ["O", 0.7252, 0.7538, 0.9196], ["O", 0.6089, 0.7284, 0.8724], ["N", 0.946, 0.3833, 0.8988], ["N", 0.2646, 0.9856, 0.6648], ["Si", 0.3338, 0.9983, 0.6329], ["O", 0.143, 0.8774, 0.8722], ["O", 0.806, 0.6429, 0.6189], ["Si", 0.6802, 0.6941, 0.9508], ["N", 0.6991, 0.983, 0.6629], ["Si", 0.4543, 0.5941, 0.8615], ["Si", 0.6796, 0.2145, 0.7047], ["Si", 0.4667, 0.1054, 0.8266], ["Ga", 0.5995, 0.4639, 0.7042], ["Ga", 0.2042, 0.1823, 0.6407], ["O", 0.4139, 0.2119, 0.8161], ["O", 0.1746, 0.6644, 0.9163], ["Ga", 0.2476, 0.3108, 0.7675], ["O", 0.6575, 0.3208, 0.9659], ["N", 0.1133, 0.8281, 0.7681], ["Si", 0.2074, 0.8967, 0.6963], ["O", 0.7625, 0.4876, 0.9178], ["O", 0.8254, 0.0066, 0.755], ["O", 0.0252, 0.5494, 0.7185], ["O", 0.6756, 0.8241, 0.9675], ["O", 0.6897, 0.3269, 0.874], ["Ga", 0.3011, 0.7381, 0.8282], ["Si", 0.5271, 0.2201, 0.8866], ["Ga", 0.1264, 0.3738, 0.6577], ["O", 0.474, 0.996, 0.6188], ["O", 0.9833, 0.7632, 0.8276], ["Ga", 0.4588, 0.6611, 0.7918]]}, "definitions": "The barrier for holes is the channel's valence edge less the insulator's, and that for electrons is the insulator's conduction edge less the channel's. By our own rule, the glass's valence edge passes over one filled level for every 20 anions, which in oxides usually puts it 0.2 to 0.7 eV under the highest, and with nitrogen can put it further. Its conduction edge passes over up to as many empty levels that are spread over fewer than ten atoms.", "run_times": ["r²SCAN and HSE06 on the channel's crystal (8 atoms): 8 s on 16 vCPUs (Intel Xeon).", "melt, quench and vibrations of the glass with PET-MAD, 6 runs (126 atoms): 2,041 to 3,072 s each on 4 vCPUs (AMD EPYC).", "r²SCAN relaxation of the glass in the DFT code, 6 runs (126 atoms): 145 to 223 s each on 16 vCPUs (AMD EPYC).", "levels of the glass in the DFT code, once with HSE06 and twice with dielectric-dependent PBE0, 6 runs (126 atoms): 369 to 1,123 s each on 16 vCPUs (AMD EPYC, Intel Xeon).", "melt and quench of the insulator on the channel with PET-MAD, 10 runs (299 atoms): 1,164 to 3,188 s each on 16 vCPUs (AMD EPYC).", "r²SCAN relaxation of the stack in the DFT code, 10 runs (395 atoms): 195 to 670 s each on 16 vCPUs (AMD EPYC, Intel Xeon)."]}